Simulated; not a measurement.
{"material": "amorphous SiO₂/largely crystalline HfO₂ with an oxide layer of 75% V and 25% Sr", "family": "dipole layers between amorphous silica and largely crystalline hafnia", "design": {"dopant": "V", "codopant": "Sr", "share": 25}, "added_cations_1e14_per_cm2": {"Sr": 1.81, "V": 5.44}, "method": "Learned potentials made this structure. NEP89 quenched the two films, and PET-MAD relaxed them, and then, with every mass set to 25 u, melted the middle of the stack at 5000 K, held it at 3200 K for 4.5 ps, cooled it to 1400 K in 9 ps and then to 100 K, and relaxed it. r²SCAN at 500 eV (PAW, Γ point, dipole correction) then relaxed it for up to 12 steps, towards 0.12 eV/Å. Atoms tagged 0 stayed where the potentials put them, and those tagged 2 moved as one body. The undoped stacks' and crystalline oxides' values were calculated beforehand in the DFT code, with the same PAW files. A threshold shift is the vacuum step of a blank, which is the same stack with a layer of HfO₂, less this stack's.", "check_against_measurements": "This method missed its check: for six elements, differences between mean shifts were 0.32 V off, where 0.25 was allowed and predicting no change gives 0.44. That supports a large change's direction, and not its size. The other quantities are unchecked. Measured with Sr alone, in other stacks: the most negative of five caps of unknown dose (Kirsch et al., Applied Physics Letters, 2008), whose shifts were 0.25 to 0.6 V in size (Sivasubramani et al., VLSI Symposium 2007). No measured shift was compared for V.", "limits": "There is no silicon channel, gate metal or fixed charge, and the layer was put at the interface by hand. The potentials have no explicit long-range electrostatics. PET-MAD's energies favour large dipoles more than r²SCAN's do, so it probably exaggerates differences between layers. The slab's free faces can set its gap. The melt's height is fixed by an assumed volume for each oxide, which the added thickness mostly repeats.", "note": "This is one small glass. Its step scatters from glass to glass by 0.6 to 1.2 V, depending on the layer, so only the mean of many is a prediction. A state's shares are as the DFT code divides it among the atoms, and another division would give other shares.", "zero_of_the_shifts": "The blank only adds HfO₂ to HfO₂, which should shift nothing, yet its vacuum step lies 0.26 ± 0.05 V from that of the stack with no layer, for an unknown cause. So the zero of these shifts is unsure by about that much, and those from the blank were mostly more negative than the measured ones.", "threshold_shift_of_all_cells_V": {"mean": -0.378, "standard_error": 0.071, "cells": 126, "mean_from_the_stack_with_no_layer": -0.111}, "r2SCAN": {"vacuum_step_hafnia_less_silica_eV": -1.715, "slab_gap_eV": 1.665, "highest_filled_state_shares": {"O": 0.94, "Si": 0.03, "Hf": 0.0, "V": 0.01, "Sr": 0.01}, "lowest_empty_state_shares": {"O": 0.26, "Si": 0.0, "Hf": 0.04, "V": 0.7, "Sr": 0.0}, "threshold_shift_V": 1.168, "largest_force_left_eV_per_angstrom": 0.547, "dopants": {"Sr": {"effective_coordination_number": 4.82, "oxygen_bond_angstrom": 2.499, "share_of_its_oxygens_on_Si": 0.4, "share_of_its_oxygens_on_Hf": 0.3}, "V": {"effective_coordination_number": 3.75, "oxygen_bond_angstrom": 1.72, "share_of_its_oxygens_on_Si": 0.32, "share_of_its_oxygens_on_Hf": 0.44}}, "Si_O_Si_bridges": 41, "oxygens_on_one_Si": 15, "O_O_bonds": 0}, "structure_from_the_learned_potentials": {"cell_angstrom": [10.5, 10.5, 30.0], "elements": "O O Si Si O O O O O Si O O O Si Si Si O O Si O Si O O Si O Si O Si O O O O O O O Si Si O Si O Si Si Si O O O Si Si O Si O O O O Si O O Si O O O O O O Si O O O O O Si O Hf O O O O Hf Hf Hf O O O O O Hf O Hf O Hf O O O O Hf Hf O O Hf O O O Hf Hf Hf O O O O Hf O O Hf O O Hf Hf O O O O O O O O Hf O Hf O O O O Hf O O O Hf Hf O Hf O O Hf O O O V O O O O O O V V O Sr V O O O O O O V Sr V O O", "tags": "0101110001010011111010110011101101100000001000010100000110111011010100112212122211112121211122221212111212221122211211221221111211121221222112121111111111111111111111111", "positions_angstrom": [[4.548, 9.423, 6.377], [9.832, 3.48, 9.444], [1.286, 8.733, 8.986], [0.581, 2.509, 9.879], [2.575, 3.614, 12.653], [3.996, 1.976, 11.181], [8.358, 1.677, 8.548], [8.595, 7.397, 7.841], [8.01, 4.345, 7.653], [4.395, 5.638, 10.226], [7.079, 8.586, 5.888], [0.275, 1.786, 11.301], [4.397, 6.359, 8.764], [4.321, 5.8, 7.268], [5.407, 8.019, 11.912], [3.776, 2.501, 12.71], [9.208, 8.808, 10.242], [5.053, 3.276, 13.343], [9.856, 6.124, 11.702], [0.946, 1.65, 8.53], [9.373, 7.449, 9.286], [2.76, 8.645, 8.299], [6.015, 1.554, 9.802], [5.062, 1.549, 17.485], [8.089, 6.135, 5.662], [7.242, 4.876, 6.308], [6.803, 7.856, 12.838], [4.6, 2.476, 9.774], [5.698, 9.108, 10.829], [6.336, 0.711, 5.406], [5.24, 6.492, 11.296], [2.913, 5.637, 10.884], [6.229, 2.314, 7.445], [4.284, 8.538, 13.012], [6.633, 0.466, 13.794], [0.662, 1.818, 6.919], [0.393, 9.435, 6.312], [3.767, 2.085, 8.379], [6.037, 2.273, 5.847], [2.039, 2.406, 6.343], [8.977, 3.139, 8.116], [6.831, 1.205, 8.446], [10.306, 1.216, 12.793], [0.237, 0.528, 6.013], [6.647, 10.227, 7.824], [4.456, 2.57, 5.706], [3.451, 2.866, 6.962], [10.493, 9.036, 11.4], [1.895, 8.942, 5.87], [1.959, 4.455, 11.409], [9.952, 2.892, 6.834], [6.951, 3.549, 5.336], [3.434, 4.455, 7.244], [9.718, 8.455, 5.718], [8.378, 7.651, 6.254], [4.893, 4.081, 9.939], [1.853, 3.466, 10.125], [3.227, 8.516, 6.725], [9.82, 10.174, 12.338], [0.498, 4.999, 11.783], [3.4, 1.177, 13.564], [3.613, 6.975, 6.397], [4.718, 4.432, 15.765], [8.832, 1.858, 13.116], [6.135, 9.835, 6.327], [9.032, 6.209, 10.283], [0.512, 7.299, 9.163], [0.036, 7.56, 12.07], [0.296, 9.447, 7.925], [5.799, 5.492, 6.702], [5.771, 3.934, 14.664], [1.208, 9.484, 10.391], [1.362, 0.073, 23.134], [5.197, 8.827, 22.655], [8.955, 7.321, 20.316], [10.493, 0.077, 24.607], [0.984, 6.977, 20.888], [9.199, 1.822, 24.235], [1.361, 7.073, 23.133], [9.199, 8.821, 24.237], [0.623, 4.873, 18.829], [6.338, 0.553, 17.599], [0.056, 5.726, 16.298], [8.391, 1.752, 19.11], [5.242, 7.076, 24.613], [4.202, 4.922, 17.592], [8.054, 0.072, 24.663], [5.049, 5.474, 20.635], [2.474, 1.823, 22.851], [10.028, 5.326, 20.565], [6.531, 8.567, 19.154], [9.227, 9.417, 18.547], [10.494, 7.076, 24.608], [8.053, 3.573, 24.662], [3.946, 8.821, 24.238], [6.61, 7.073, 23.14], [3.313, 5.15, 19.66], [10.446, 5.329, 22.65], [2.332, 10.442, 19.14], [7.722, 1.823, 22.851], [3.831, 7.186, 20.864], [3.059, 6.481, 17.487], [7.536, 3.553, 19.018], [1.361, 3.573, 23.134], [4.984, 8.842, 20.546], [8.053, 7.072, 24.664], [5.242, 0.075, 24.612], [7.722, 5.324, 22.85], [6.902, 2.892, 15.198], [4.878, 1.647, 20.582], [7.724, 8.822, 22.851], [5.242, 3.575, 24.614], [3.946, 5.322, 24.24], [8.967, 10.463, 20.823], [1.075, 3.897, 21.056], [3.946, 1.822, 24.24], [7.614, 10.386, 19.045], [6.317, 7.035, 21.062], [10.447, 8.827, 22.651], [5.196, 5.328, 22.656], [8.844, 3.94, 17.501], [10.493, 3.574, 24.606], [2.801, 3.574, 24.662], [2.598, 9.758, 15.109], [1.652, 0.353, 17.284], [9.973, 1.69, 20.571], [3.753, 0.022, 20.947], [6.611, 0.072, 23.14], [6.33, 0.146, 20.789], [9.073, 3.475, 20.718], [6.119, 3.539, 20.836], [2.802, 0.072, 24.662], [2.496, 7.128, 19.297], [10.446, 1.828, 22.649], [2.475, 8.823, 22.847], [1.059, 0.01, 20.862], [9.198, 5.323, 24.236], [6.61, 3.573, 23.14], [5.195, 1.828, 22.656], [2.084, 1.385, 15.706], [8.092, 5.323, 19.73], [2.8, 7.073, 24.661], [10.234, 8.884, 20.379], [2.474, 5.323, 22.849], [4.08, 1.658, 16.213], [6.517, 5.35, 14.262], [0.008, 4.334, 17.123], [8.626, 0.496, 15.567], [1.142, 8.664, 18.9], [3.312, 2.879, 20.598], [0.777, 1.284, 14.05], [8.373, 7.409, 14.97], [2.811, 3.482, 17.968], [3.101, 9.808, 13.524], [7.752, 1.413, 14.538], [8.769, 5.756, 12.828], [10.08, 8.555, 16.484], [7.594, 6.624, 13.793], [5.852, 5.677, 18.737], [1.081, 1.996, 19.301], [1.765, 9.465, 12.702], [4.086, 1.064, 18.73], [8.158, 7.055, 17.718], [5.649, 2.987, 18.154], [7.516, 6.991, 19.171], [7.37, 10.496, 11.554], [2.092, 3.445, 19.551], [0.864, 3.062, 16.295], [3.629, 8.838, 19.005]]}, "structure_after_r2SCAN": {"cell_angstrom": [10.5, 10.5, 30.0], "elements": "O O Si Si O O O O O Si O O O Si Si Si O O Si O Si O O Si O Si O Si O O O O O O O Si Si O Si O Si Si Si O O O Si Si O Si O O O O Si O O Si O O O O O O Si O O O O O Si O Hf O O O O Hf Hf Hf O O O O O Hf O Hf O Hf O O O O Hf Hf O O Hf O O O Hf Hf Hf O O O O Hf O O Hf O O Hf Hf O O O O O O O O Hf O Hf O O O O Hf O O O Hf Hf O Hf O O Hf O O O V O O O O O O V V O Sr V O O O O O O V Sr V O O", "tags": "0101110001010011111010110011101101100000001000010100000110111011010100112212122211112121211122221212111212221122211211221221111211121221222112121111111111111111111111111", "positions_angstrom": [[4.548, 9.423, 6.377], [9.813, 3.484, 9.444], [1.286, 8.733, 8.986], [0.545, 2.496, 9.865], [2.453, 3.428, 12.64], [3.853, 1.909, 11.028], [8.358, 1.677, 8.548], [8.595, 7.397, 7.841], [8.01, 4.345, 7.653], [4.376, 5.567, 10.197], [7.079, 8.586, 5.888], [0.202, 1.76, 11.272], [4.397, 6.359, 8.764], [4.321, 5.8, 7.268], [5.302, 7.918, 11.846], [3.624, 2.269, 12.583], [9.235, 8.772, 10.272], [4.924, 3.003, 13.211], [9.762, 6.031, 11.681], [0.946, 1.65, 8.53], [9.375, 7.451, 9.299], [2.76, 8.645, 8.299], [6.016, 1.526, 9.804], [4.348, 0.976, 17.155], [8.089, 6.135, 5.662], [7.242, 4.876, 6.308], [6.655, 7.754, 12.83], [4.607, 2.447, 9.739], [5.613, 9.0, 10.763], [6.336, 0.711, 5.406], [5.248, 6.383, 11.261], [2.922, 5.533, 10.93], [6.229, 2.314, 7.445], [4.095, 8.354, 12.87], [6.586, 0.302, 13.605], [0.662, 1.818, 6.919], [0.393, 9.435, 6.312], [3.767, 2.085, 8.379], [6.037, 2.273, 5.847], [2.039, 2.406, 6.343], [8.977, 3.139, 8.116], [6.831, 1.205, 8.446], [10.184, 1.184, 12.721], [0.237, 0.528, 6.013], [6.647, 10.227, 7.824], [4.456, 2.57, 5.706], [3.451, 2.866, 6.962], [10.648, 8.969, 11.577], [1.895, 8.942, 5.87], [1.912, 4.382, 11.43], [9.952, 2.892, 6.834], [6.951, 3.549, 5.336], [3.434, 4.455, 7.244], [9.718, 8.455, 5.718], [8.378, 7.651, 6.254], [4.916, 4.039, 9.898], [1.806, 3.452, 10.111], [3.227, 8.516, 6.725], [9.738, 10.141, 12.314], [0.454, 4.949, 11.804], [3.316, 0.822, 13.214], [3.613, 6.975, 6.397], [4.437, 4.119, 15.602], [8.731, 1.826, 13.109], [6.135, 9.835, 6.327], [9.018, 6.154, 10.23], [0.512, 7.299, 9.163], [-0.115, 7.454, 12.124], [0.296, 9.447, 7.925], [5.799, 5.492, 6.702], [5.56, 3.71, 14.53], [1.242, 9.436, 10.419], [0.411, -0.445, 22.777], [4.246, 8.309, 22.298], [8.097, 6.817, 19.925], [9.543, -0.441, 24.25], [0.079, 6.493, 20.574], [8.248, 1.304, 23.877], [0.411, 6.555, 22.776], [8.248, 8.303, 23.88], [-0.168, 4.639, 18.516], [5.629, 0.01, 17.1], [-0.83, 5.412, 15.975], [7.506, 1.227, 18.786], [4.291, 6.558, 24.256], [3.387, 4.332, 17.237], [7.103, -0.446, 24.306], [4.158, 4.943, 20.289], [1.523, 1.305, 22.493], [9.113, 4.878, 20.228], [5.653, 8.051, 18.784], [8.398, 8.9, 18.168], [9.544, 6.558, 24.25], [7.103, 3.055, 24.304], [2.996, 8.303, 23.881], [5.66, 6.555, 22.782], [2.461, 4.473, 19.303], [9.496, 4.811, 22.293], [1.572, 9.839, 18.816], [6.771, 1.305, 22.494], [2.901, 6.6, 20.458], [2.231, 5.859, 17.133], [6.714, 3.074, 18.771], [0.411, 3.055, 22.776], [4.087, 8.288, 20.169], [7.102, 6.554, 24.307], [4.292, -0.443, 24.255], [6.772, 4.806, 22.493], [6.672, 2.665, 15.106], [4.085, 1.145, 20.148], [6.774, 8.304, 22.494], [4.292, 3.057, 24.256], [2.995, 4.804, 23.882], [8.072, 9.903, 20.459], [0.224, 3.401, 20.675], [2.996, 1.304, 23.883], [6.772, 9.833, 18.65], [5.378, 6.544, 20.708], [9.497, 8.309, 22.294], [4.245, 4.81, 22.299], [7.969, 3.652, 17.349], [9.543, 3.056, 24.248], [1.851, 3.056, 24.304], [2.666, 9.506, 15.043], [0.895, -0.079, 16.973], [9.066, 1.147, 20.197], [2.883, -0.536, 20.536], [5.66, -0.446, 22.783], [5.441, -0.379, 20.409], [8.226, 2.976, 20.356], [5.18, 3.014, 20.571], [1.851, -0.446, 24.305], [1.562, 6.495, 18.912], [9.496, 1.31, 22.291], [1.524, 8.305, 22.49], [0.167, -0.438, 20.444], [8.247, 4.805, 23.878], [5.66, 3.055, 22.782], [4.245, 1.31, 22.298], [1.4, 1.401, 15.838], [7.11, 4.839, 19.616], [1.85, 6.555, 24.303], [9.368, 8.368, 20.002], [1.523, 4.805, 22.492], [3.454, 1.479, 15.939], [6.286, 5.128, 14.135], [-0.902, 4.092, 16.866], [8.466, 0.32, 15.479], [0.31, 8.135, 18.538], [2.305, 2.084, 20.116], [0.694, 1.225, 13.965], [8.065, 7.2, 14.932], [1.921, 2.876, 17.482], [2.92, 9.582, 13.453], [7.606, 1.264, 14.431], [8.612, 5.63, 12.749], [9.655, 8.702, 16.136], [7.376, 6.428, 13.701], [4.98, 5.07, 18.419], [0.023, 1.647, 18.811], [1.425, 9.178, 12.785], [3.344, 0.359, 18.301], [7.169, 6.378, 17.398], [4.832, 2.27, 18.132], [6.59, 6.444, 18.853], [7.394, 10.261, 11.363], [1.163, 2.914, 19.21], [-0.122, 2.808, 16.046], [2.761, 8.209, 18.617]]}, "run_times": ["melt and quench of 2 cells with the learned potential PET-MAD, 64 runs (169 atoms): 2,301 to 7,429 s each on 4 vCPUs (AMD EPYC, Intel Xeon).", "r²SCAN relaxation, 128 runs (169 atoms): 111 to 795 s each on 16 vCPUs (AMD EPYC, Intel Xeon).", "HSE06 single point, 4 runs (169 atoms): 723 to 1,147 s each on 16 vCPUs (AMD EPYC, Intel Xeon)."]}